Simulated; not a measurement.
{"formula": "LaVO4", "space_group": "P2_1/c", "property": "point defect", "of": {"defect": "F on O's site", "site": ["O", "4e", 0.391, 0.2202, 0.1183]}, "method": {"name": "r²SCAN supercell at one k-point, searched from several starting structures in PBEsol, corrected for its size, and set against HSE06's band edges", "program": "VASP 6.6.1, with our DFT code for the band edges and the permittivity, and pydefect 0.10.1 for the correction", "known_error": "Twenty donors' levels were 0.15 eV from measured ones on average, but the seven deeper than 0.1 eV were 0.4 off and the worst 1.4; formation energies were 0.5 eV off for Schottky and Frenkel pairs, nearly all in halides, and a like calculation of neutral oxygen vacancies was 0.8 eV off."}, "notes": ["Only the nearest neighbours are listed, so longer bonds may be left out. In such a compound of V, HSE06's gap may be too wide as well as too narrow, and the levels' depths err with it. The edges' error also passes into the formation energies of charged states, and of those with a shallow or localised carrier.", "The remaining notes are on the crystal's structure and ground state.", "A real form can lie above another if it is made at high pressure or temperature. DFT can also misrank two forms, as r²SCAN puts rutile above anatase, and hcp Co above bcc.", "In our tests on thirteen oxides of pentavalent V, the gap in r²SCAN was from 13% narrower than the measured one to 30% wider, and more often wider."], "caution": "Some of these results are doubtful; see the notes after them.", "structure": {"cell": {"a": 6.724, "b": 7.29, "c": 8.4, "beta": 125.73}, "sites": [["La", "4e", 0.1756, 0.1564, 0.2781], ["V", "4e", 0.3138, 0.6649, 0.1988], ["O", "4e", 0.1116, 0.6562, 0.6141], ["O", "4e", 0.1814, 0.0016, 0.7541], ["O", "4e", 0.3424, 0.6054, 0.0181], ["O", "4e", 0.391, 0.2202, 0.1183]], "relaxed_in": "r²SCAN", "starting_structure": "a measured one from the Crystallography Open Database"}, "values": {"host_band_gap_eV": 5.15, "stable_charges": [1, 0], "further_charges_may_be_stable": true, "transition_levels": [{"charges": "+1/0", "above_valence_band_eV": 3.59, "below_conduction_band_eV": 1.56}], "formation_energy_with_fermi_level_at_valence_band_top_eV": {"+1": -2.53, "0": 1.05}, "formation_energy_with_fermi_level_in_mid_gap_eV": 0.04, "growth_for_these_energies": {"favours_the_defect": "most", "chemical_potentials_from_elements_at_0_K_eV": {"F": -4.38, "O": -3.25}, "in_equilibrium_with": ["solid LaF₃ from the Materials Project", "solid V₂O₃ from the Materials Project", "solid LaVO₃"]}, "unpaired_electrons": {"+1": 0, "0": 1}, "capture_of_a_carrier": {"charge_before": 0, "captures": "hole", "zero_phonon_line_eV": 3.59, "relaxation_energy_eV": 1.17, "mean_phonon_energy_meV": 72, "huang_rhys_factor": 16.2, "classical_barrier_to_nonradiative_capture_eV": 1.26, "emission_peak_if_radiative_eV": 2.42, "emission_width_at_300_K_eV": 0.73}}, "ground_state": {"method": "r²SCAN", "program": "our DFT code", "energy_above_hull_meV_per_atom": 10, "magnetic_order": "none"}, "notes_on_the_results": {"notes": ["Charges from +1 to −1 were calculated, in a supercell of 72 atoms whose images lie 9.9 Å apart. There, at one mean-value k-point, away from Γ, VASP relaxed twelve defect structures with PBEsol, and then, with r²SCAN, the best at each charge that the defect held. A relaxation stops, often at its first step in the second functional, once it is predicted to gain under 4 meV more in the first or 8 meV in the second, and that gain is counted. One that runs out of steps may have up to 50 meV left. The size correction (after Kumagai and Oba) uses a static permittivity of 13.4 to 18.7 by axis. Of three sites it is on the one that is lowest at a charge of +1, by 0.06 and 0.15 eV in PBEsol. Its other charges were started only there, and on another site its levels may differ. Of the four sites that O has, only three were calculated.", "Aligned by the mean electrostatic potential, HSE06's valence-band top lies 0.67 eV below r²SCAN's, and its conduction-band bottom 0.58 eV above r²SCAN's, whose gap is 3.90 eV with the supercell's settings. Unless it is said below, a deep level stays put while those edges move, so its depth changes by that edge's shift.", "At a charge of +1, it has 1 V at 1.83 Å and 2 La at 2.58 to 2.67 Å, where O had 1 V at 1.70 Å and 2 La at 2.50 to 2.53 Å. At a charge of 0, with one unpaired electron and 93% of the atoms' spin on one V, it has 1 V at 1.89 Å and 2 La at 2.55 Å, where O had 1 V at 1.70 Å and 2 La at 2.50 to 2.53 Å. At a charge of −1, it has 1 V at 1.89 Å and 2 La at 2.53 to 2.56 Å, where O had 1 V at 1.70 Å and 2 La at 2.50 to 2.53 Å.", "At a charge of 0 the defect can capture a hole from the valence-band top, which frees 3.59 eV. The atoms then move, by 3.4 amu^½ Å in mass-weighted distance, and give 1.17 eV to phonons, so the emission peaks at 2.42 eV. Of that relaxation, 0.33 eV is the correction for the cell's size, mostly for the ions' polarisation beyond it. The motion and its forces are only those within the cell. By the forces that set off that motion, the phonons' mean energy is 72 meV, and so the Huang–Rhys factor is 16. That makes the band 0.68 eV wide at half its height in the cold, and 0.73 eV at 300 K. The two states' parabolas cross 1.3 eV up, which is the classical barrier to capture without light. Any error in HSE06's gap passes into these energies. Stiff modes rule the phonons' mean energy, so the Huang–Rhys factor is a lower bound. The hole is taken from its band's edge, though by this method it first traps itself in this crystal, by 0.49 eV, which would lower the zero-phonon line by as much. In our tests in GaN, this method's emission peaks were 0.15 to 0.9 eV too low.", "At a charge of −1, but for the move of the conduction-band bottom to HSE06's, electrons are bound hardly more deeply than in the perfect crystal, if at all, and may lie on the host. So that charge isn't counted. Whether a charge more negative than 0 is stable isn't known, since that turns on an energy that this method can't give.", "These numbers aren't settled, and are only for information. With the Fermi level at the valence-band top, the formation energy came out at 6.13 eV at a charge of −1. Counted from the valence-band top, the runs put the level (0/−1) at 5.08 eV.", "F₂ and O₂ are taken as no richer than at 1000 K and 1 bar, and all else is at 0 K. With the Fermi level less than 2.53 eV above the valence-band top its energy is below zero, so it would form until it had pushed the Fermi level back.", "The remaining notes are on the crystal's structure and ground state.", "The crystal lies 10 meV per atom above another structure of this formula, one from the Materials Project in space group I4_1/amd."]}, "run_times": {"this_property": ["Our DFT code, r²SCAN single point (24 atoms, 36 k-points): 26 s on 4 vCPUs (Intel Xeon).", "Our DFT code, HSE06 single point with band energies (24 atoms, 20 k-points, bands at 3 k-points): 2.5 min on 16 vCPUs (AMD EPYC).", "Our DFT code, r²SCAN single point with band energies (24 atoms, 60 k-points, bands at 4 k-points): 11 s on 16 vCPUs (AMD EPYC).", "Our DFT code, r²SCAN DFPT Γ-point phonons, permittivity and Born charges with their ground state (24 atoms, 36 k-points, further k-points of its own for the field's response): 1.7 min on 16 vCPUs (AMD EPYC).", "pydefect, finite-size charge corrections, 14 runs: 2 to 4 s each on 4 vCPUs, summing to 34 s.", "Its runs, timed or not, include those on the perfect crystal, and any on an element, but not those behind its hull of competing phases."]}}